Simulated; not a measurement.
{"formula": "YAg2SnS4", "space_group": "I-4m2", "property": "relaxed structure and formation energy", "method": {"name": "r²SCAN", "program": "dft", "known_error": "On compounds other than oxides and halides in our tests, it missed measured formation enthalpies by 0.06 eV per atom and volumes by 1.6% on average. Its competing phases and elements may have used any of our builds. Put on one zero, their energies agreed within 0.13 meV per atom in nine of ten, but about one magnetic run in fifty ended in another state."}, "notes": ["A learned potential took the relaxation's first steps, and DFT finished it. No distortion of lower symmetry was looked for, except any that an order of spins or orbitals brings, so the crystal may be unstable against one.", "The values with spin–orbit coupling rest on a further run, with no atom moved. All the others leave it out.", "The hull is built from a list of measured and predicted phases of these elements, in the same method. Most of those were relaxed by a learned potential and then loosely by DFT, which in a few left the potential's cell as it was.", "In our tests the cohesive energies of 22 transition metals missed by 0.4 eV per atom on average, and a compound carries its elements' errors in proportion.", "The states at the Fermi level are averaged over about 0.1 eV.", "A label such as Ag1 counts that element's sites, in the structure's order.", "The formation energy is relative to fcc Ag, hcp Y (ferromagnetic in r²SCAN, unlike the real metal; the moments lower that metal by about 40 meV per Y atom), grey Sn and orthorhombic S₈.", "Our list of phases has no other structure of this formula, so none was compared."], "structure": {"cell": {"a": 5.429, "c": 11.529}, "sites": [["Ag", "2a", 0, 0, 0], ["Ag", "2c", 0, 0.5, 0.25], ["Y", "2b", 0, 0, 0.5], ["Sn", "2d", 0, 0.5, 0.75], ["S", "4e", 0, 0, 0.2599], ["S", "4f", 0, 0.5, 0.5111]], "relaxed_in": "r²SCAN", "before_relaxation": {"source": "a calculated one from the Alexandria database", "space_group": "Imm2", "cell": {"a": 5.439, "b": 5.472, "c": 11.612}, "sites": [["Ag", "2a", 0, 0, 0], ["Ag", "2b", 0, 0.5, 0.2475], ["Y", "2a", 0, 0, 0.5056], ["Sn", "2b", 0, 0.5, 0.7536], ["S", "2a", 0, 0, 0.2664], ["S", "2a", 0, 0, 0.7443], ["S", "2b", 0, 0.5, 0.5172], ["S", "2b", 0, 0.5, 0.9949]]}}, "values": {"formation_energy_eV_per_atom": -0.918, "energy_above_hull_meV_per_atom": 50, "cohesive_energy_eV_per_atom": 4.04, "band_gap_eV": 0.0, "states_at_fermi_level_per_eV_per_atom": 0.24, "unenhanced_sommerfeld_coefficient_mJ_per_K2_per_mol_of_atoms": 0.57, "density_g_per_cm3": 5.39, "volume_Å3_per_atom": 21.24, "magnetic_order": "none", "formation_energy_with_spin_orbit_eV_per_atom": -0.914, "band_gap_with_spin_orbit_eV": 0.0, "states_at_fermi_level_with_spin_orbit_per_eV_per_atom": 0.24, "dimensions_of_bonding": 3, "is_polar": false, "nearest_neighbours_Å": {"Ag–S": 2.72, "Sn–S": 2.72, "Y–S": 2.72}, "neighbours": {"Ag1": "6 S (4 at 2.72 and 2 at 3.00 Å) [AgS₆ octahedron, uneven bonds]", "Ag2": "6 S (4 at 2.72 and 2 at 3.01 Å) [AgS₆ octahedron, uneven bonds]", "Y": "6 S (4 at 2.72 and 2 at 2.77 Å) [YS₆ octahedron]", "Sn": "6 S (4 at 2.72 and 2 at 2.75 Å) [SnS₆ octahedron]", "S1": "3 Ag (2 at 2.72 and 1 at 3.00 Å), 2 Sn at 2.72 Å and 1 Y at 2.77 Å", "S2": "3 Ag (2 at 2.72 and 1 at 3.01 Å), 2 Y at 2.72 Å and 1 Sn at 2.75 Å"}, "shortest_distances_of_other_pairs_Å": {"Ag–Y": 3.84, "Ag–Sn": 3.84, "Ag–Ag": 3.96, "Y–Sn": 3.96}, "lowest_mixture_of_other_formulas": [{"formula": "YAgS2", "space_group": "Pnma", "share_of_atoms": 0.5, "formation_energy_eV_per_atom": -1.566, "structure_is_by_analogy": true}, {"formula": "SnS2", "space_group": "P-3m1", "share_of_atoms": 0.375, "formation_energy_eV_per_atom": -0.492, "structure_is_from": "the Materials Project"}, {"formula": "Ag", "share_of_atoms": 0.125}], "energy_above_that_mixture_meV_per_atom": 50}, "notes_on_the_results": {"notes": ["The crystal's relaxation began in space group Imm2 with 8 atoms in the primitive cell, and ended within 0.03 Å of the higher symmetry of space group I-4m2.", "Through its 6 S, Ag1 shares edges with 4 Ag, 4 Y and 4 Sn, and corners with 4 Ag (Ag–S–Ag 175°) and 2 Y. Through its 6 S, Ag2 shares edges with 4 Ag, 4 Y and 4 Sn, and corners with 4 Ag (Ag–S–Ag 175°) and 2 Sn. Through its 6 S, Y shares edges with 8 Ag and 4 Sn, and corners with 2 Ag and 4 Y (Y–S–Y 175°). Through its 6 S, Sn shares edges with 8 Ag and 4 Y, and corners with 2 Ag and 4 Sn (Sn–S–Sn 175°).", "No lower state came from starting with parallel or opposed spins."]}, "run_times": {"relaxation_and_ground_state": ["The learned potential PET-MAD, first guess at the structure, which DFT may not use (8 atoms): 10 s on 4 vCPUs (AMD EPYC).", "r²SCAN single point, 6 runs (8 atoms): from 17 s (256 k-points, light settings) to 34 s (200 k-points, spin-polarised, light settings) on 4 vCPUs (Intel Xeon), summing to 2.3 min.", "r²SCAN single point, 2 runs (16 atoms, spin-polarised, light settings): 20 s (128 k-points) and 39 s (100 k-points) on 16 vCPUs (Intel Xeon).", "r²SCAN relaxation, 2 runs (8 atoms): 30 s (245 k-points, 12 steps) and 43 s (600 k-points, 6 steps) on 16 vCPUs (Intel Xeon).", "r²SCAN single point with band energies (8 atoms, 245 k-points, bands at 195 k-points): 8 s on 16 vCPUs (AMD EPYC).", "r²SCAN single point with density of states (8 atoms, 128 k-points, 1,024-point k-mesh for the density of states): 6 s on 16 vCPUs (AMD EPYC).", "r²SCAN+SOC single point with density of states (8 atoms, 128 k-points, 1,024-point k-mesh for the density of states): 33 s on 16 vCPUs (Intel Xeon).", "Together these used 58 vCPU-minutes."]}}